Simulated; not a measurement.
{"formula": "Al2SnO4", "space_group": "Ama2", "property": "quasiparticle band gap", "method": {"name": "G₀W₀ from r²SCAN, without phonons or spin–orbit coupling, but for the values that name the coupling", "program": "dft", "known_error": "In our tests on 25 oxides such as SnO₂, CaO and LaAlO₃, G₀W₀ from r²SCAN missed 12 measured band gaps by 0.4 eV on average, either way, and lay 0.3 above 13 edges of absorption."}, "notes": ["For the gap with spin–orbit coupling, each band edge is moved as the coupling moves it in r²SCAN.", "Excitons absorb light below this gap: by some tens of meV in a covalent semiconductor, by up to several tenths of an eV in an oxide, and by 1 to 4 eV where molecular ions or separate groups, such as NO₂⁻ or VO₄³⁻, hold them.", "The DFT code gives the quasiparticle levels, and our own scripts extrapolate them in plane waves and k-points and interpolate them onto a denser mesh of k-points.", "Coordinates of k are in the reciprocal axes of the conventional cell."], "structure": {"cell": {"a": 8.311, "b": 9.404, "c": 5.036}, "sites": [["Al", "8c", 0.0533, 0.1704, 0], ["Sn", "4b", 0.25, 0.051, 0.4803], ["O", "4a", 0, 0, 0.0947], ["O", "4b", 0.25, 0.1839, 0.1405], ["O", "8c", 0.0666, 0.1977, 0.6534]], "relaxed_in": "r²SCAN", "starting_structure": "a calculated one, made by putting other elements into a structure from the Materials Project or the Crystallography Open Database and relaxing it with the learned potential PET-OMat"}, "values": {"band_gap_eV": 5.91, "gap_type": "indirect, but nearly direct", "valence_top_at": "zone-boundary point k = (0, 0.5, 0.5)", "conduction_bottom_at": "Γ", "least_direct_gap_eV": 5.92, "least_direct_gap_at": "zone-boundary point k = (0, 0.5, 0.5)", "numerical_error_eV": 0.06, "quasiparticle_weight_at_valence_top": 0.8, "quasiparticle_weight_at_conduction_bottom": 0.83, "gap_between_the_same_states_in_r²SCAN_eV": 4.06, "gap_between_the_same_states_with_bare_exchange_eV": 10.9, "band_gap_with_spin_orbit_eV": 5.88, "least_direct_gap_with_spin_orbit_eV": 5.91}, "ground_state": {"method": "r²SCAN", "program": "dft", "energy_above_hull_meV_per_atom": 82, "band_gap_eV": 4.06, "band_gap_with_spin_orbit_eV": 4.04, "magnetic_order": "none"}, "notes_on_the_results": {"notes": ["Other k-points, in another valley or along a flat band, lie so near an edge in energy that whether the gap is direct is too close to tell. Taken at face value, the valence band is 0.04 eV lower at a point near k = (0, 0.87, 0.37) than at the zone-boundary point k = (0, 0.5, 0.5), and the conduction band is 0.02 eV higher at the zone-boundary point k = (0, 0.5, 0.5) than at Γ.", "On 32 k-points, with the screening and the empty bands cut off at 100 eV, G₀W₀'s gap is an unconverged 5.64 eV. Extrapolating the mesh, from 18 and 32 points, changes that by −0.01 eV. Extrapolating the basis, by runs with harder PAW files and cutoffs of up to 260 eV on a coarser mesh, and by a remainder that is fitted to higher cutoffs in small cells, changes it by +0.28 eV. The numerical error is about ±0.06 eV, mostly from the basis."]}, "run_times": {"this_property": ["G₀W₀@r²SCAN quasiparticle energies with their ground state, 5 runs (14 atoms): from 8 s (4 k-points, 491 bands, 100 eV screening cutoff) to 38 s (32 k-points, 491 bands, 100 eV screening cutoff) on 4 vCPUs (Intel Xeon), summing to 1.9 min.", "G₀W₀@r²SCAN quasiparticle energies with their ground state (14 atoms, 4 k-points, 1,941 bands, 260 eV screening cutoff): 27 s on 16 vCPUs (Intel Xeon).", "r²SCAN single point with band energies (14 atoms, 48 k-points, bands at 10 k-points): 13 s on 4 vCPUs (Intel Xeon).", "r²SCAN+SOC single point with band energies (14 atoms, 48 k-points, with a search for the band edges over many further k-points): 11 s on 16 vCPUs (Intel Xeon).", "Together these used 19 vCPU-minutes."]}}